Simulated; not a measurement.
{"formula": "La3Mg2Zn7", "space_group": "R-3m", "property": "orbital make-up of the electronic states", "method": {"name": "r²SCAN, with Löwdin's projections of the states", "program": "our DFT code", "known_error": "In our tests on 61 crystals, our DFT code and VASP agreed within 0.05 eV on a centre and 1 point on a share nine times in ten, but another choice of orbitals often changes a share by 10 to 60% of itself, and typically moves a centre by 0.1 eV, or by 0.3 for an early metal's d and 0.7 for a metal's p."}, "notes": ["Our DFT code projects the states on free atoms' orbitals, made orthogonal by Löwdin's method, and our own script averages over energy, so counts and shares are approximate.", "A shell's centre is the mean energy of the middle 80% of its filled states, over all its element's atoms, and its marks are the means around their 10% and 90% points. Its count includes its share of the bonds, so a formally empty shell has one too.", "In our tests against measurement (in arXiv:1505.05245 and arXiv:2007.11150), r²SCAN put the d states of Zn and Cd 1.6 to 3.2 eV too high.", "Energies are from the Fermi level, and states are counted down to −12 eV, or −17 for La 5d and Zn 3d. A shell may have gaps between its marks, so its centre is a mean and needn't be a level. Weight in a distant band can pull a mark far out, and the centre too.", "Densities of states are of both spins, and are converged to about 5%, except beside narrow peaks and in dips. Those at the Fermi level are averaged over about 0.1 eV, so beside a steep edge they take in its tail.", "The d shell of La is wide enough to take in part of the neighbours' states, so its weight in the filled states and at the Fermi level can be too high.", "The f shell of La is empty in the free atom, so its count is mixed in from other states, and its weight in the filled states and at the Fermi level depends much on the projection."], "caution": "Some of these results are doubtful; see the notes after them.", "values": {"filled_shells": {"La 5d": {"electrons_per_atom": 3.0, "centre_eV": -1.71, "lower_mark_eV": -5.5, "upper_mark_eV": -0.2}, "La 4f": {"electrons_per_atom": 0.2, "centre_eV": -1.04, "lower_mark_eV": -4.3, "upper_mark_eV": -0.1}, "Zn 3d": {"electrons_per_atom": 10.0, "centre_eV": -7.22, "lower_mark_eV": -7.6, "upper_mark_eV": -6.9}}, "states_at_the_fermi_level_per_eV_per_atom": 0.68, "mean_states_per_eV_per_atom_in_ranges_from_the_fermi_level": {"−1.5 to 0 eV": 0.57, "−0.3 to 0 eV": 0.59, "0 to 0.3 eV": 0.63, "0 to 1.5 eV": 0.54}, "shares_at_the_fermi_level_percent": {"La 5d": 54, "La 4f": 5, "Zn 3d": 1, "the rest": 40}, "states_at_the_fermi_level_per_eV_per_atom_of_its_element": {"La 5d": 1.45, "La 4f": 0.15, "Zn 3d": 0.013}}, "structure": {"cell": {"a": 5.683, "c": 26.693}, "sites": [["La", "3a", 0, 0, 0], ["La", "6c", 0, 0, 0.1407], ["Mg", "6c", 0, 0, 0.3336], ["Zn", "3b", 0, 0, 0.5], ["Zn", "18h", 0.1653, 0.8347, 0.2492]], "relaxed_in": "r²SCAN", "starting_structure": "a calculated one from the Alexandria database"}, "ground_state": {"method": "r²SCAN", "program": "our DFT code", "energy_above_hull_meV_per_atom": 67, "magnetic_order": "none"}, "notes_on_the_results": {"notes": ["Within 1.5 eV of the Fermi level the density of states, per eV and atom and averaged over about 0.1 eV, is highest (0.80) at the upper end of that range. Within 1.5 eV of the Fermi level it is lowest (0.25) at +1.05 eV.", "The rest of the states lies in shells that aren't named, such as most elements' outer s, or in no orbital, as between the atoms. At the Fermi level it is so large that the named shells are a poor description. Most metals' empty p shells aren't projected on, so their neighbours' counts and shares take in part of that weight."]}, "run_times": {"this_property": ["Our DFT code, r²SCAN single point with density of states (12 atoms, 8×8×8 k-mesh, 14×14×14 k-mesh for the density of states): 32 s on 16 vCPUs (AMD EPYC)."]}}